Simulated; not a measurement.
{"material": "amorphous Sc₀.₈Nb₀.₂O₁.₂₄N₀.₃₁ on 4H-SiC", "family": "amorphous insulators on GaN and silicon carbide", "design": {"channel": "4H-SiC", "host": "Sc", "guest": "Nb", "share": 0.2, "nitrogen": 0.2}, "what": "one periodic stack of amorphous Sc₀.₈Nb₀.₂O₁.₂₄N₀.₃₁ and 4H-SiC(0001), with two interfaces", "formula": "Nb8Sc32C120H24N14O59Si120", "method": "Quenched from the melt with the learned potential PET-MAD, and partly relaxed in r²SCAN with the channel's inner planes held. The barriers use this stack's line-up, HSE06 edges for the channel, and dielectric-dependent PBE0 edges for the vibrating glass. The channel is two mirrored halves, whose backs are capped with hydrogen and face each other across a gap.", "check_against_measurements": {"summary": "Barriers for holes were compared with 18 photoemission values from three groups, mostly of simple oxides on GaN. A change of insulator within one group's values was 0.63 eV off, against 1.03 eV for predicting no change, but among the metal oxides alone it was hardly better than predicting no change. Barriers for electrons failed the same check (1.6 eV off, no better than no change), and oxynitrides, the interface's own dipole and the other properties are unchecked.", "properties": {"barrier for holes": {"bar": "missed, with an error in a change of 0.63 eV, where 0.5 was allowed and predicting no change gives 1.03", "least_change_taken_as_resolved": "0.65 eV"}}, "failed": {"barrier for electrons": "an error in a change of 1.63 eV, against a bar of 0.50 and 1.60 for predicting no change"}}, "known_limit": "Against 12 measured cases on GaN and SiC, ten of this method's conduction edges were within about 0.8 eV, as often high as low. MgO's was about 3 eV too low, and that of an oxide of Al and Ti 1.5 eV too high. So a change in the barrier for electrons between insulators was no better than predicting none.", "caveats": ["By our own rule, a cell is partly crystallised if its cations' strongest Bragg peak is over half a perfect crystal's. Glassy ones have 0.15 to 0.4 of it, and some lie between.", "The hybrid's gaps of these glasses can miss those of real films by about 2 eV either way. Silica's is 9.9 eV against a measured 8.9 (Afanas'ev and Stesmans, 2000), and MgO's barriers on GaN are 2.3 eV for holes and 0.1 for electrons, against a measured 1.2 and 2.8 (Supardan and colleagues, 2019)."], "quench_ps": 13.8, "partly_crystallised": false, "strongest_bragg_peak_of_the_cations": 0.46, "barriers_ev": {"electrons": -0.072, "holes": 1.468}, "r2scan_gap_at_one_k_point_ev": 2.149, "largest_force_left_ev_angstrom": 0.037, "structure_from_learned_potential": {"lattice_angstrom": [[9.228, 5.328, 0.0], [-9.228, 5.328, 0.0], [0.0, 0.0, 43.584]], "sites_fractional": [["Si", 0.0012, 0.5057, 0.6297], ["Si", 0.1653, 0.8389, 0.6294], ["Si", 0.0003, 0.0033, 0.6282], ["Si", 0.1679, 0.34, 0.6301], ["Si", 0.3342, 0.6727, 0.6286], ["Si", 0.3332, 0.1703, 0.6282], ["Si", 0.5003, 0.5024, 0.6291], ["Si", 0.6653, 0.8375, 0.6307], ["Si", 0.4999, 0.0033, 0.6293], ["Si", 0.6656, 0.336, 0.6279], ["Si", 0.8342, 0.6729, 0.6296], ["Si", 0.8351, 0.1733, 0.6294], ["C", 0.1664, 0.6714, 0.615], ["C", 0.3329, 0.0028, 0.6148], ["C", 0.1662, 0.1712, 0.6146], ["C", 0.3349, 0.5048, 0.6148], ["C", 0.5006, 0.8373, 0.6146], ["C", 0.5006, 0.3368, 0.614], ["C", 0.6664, 0.6705, 0.6155], ["C", 0.8331, 0.0041, 0.6156], ["C", 0.6674, 0.1704, 0.6145], ["C", 0.8334, 0.5038, 0.6153], ["C", 0.9997, 0.8371, 0.6141], ["C", 0.0012, 0.339, 0.6149], ["Si", 0.1665, 0.6674, 0.5713], ["Si", 0.3331, 0.0002, 0.5713], ["Si", 0.1664, 0.1674, 0.5712], ["Si", 0.3336, 0.5008, 0.5713], ["Si", 0.5002, 0.8339, 0.5713], ["Si", 0.5001, 0.334, 0.5708], ["Si", 0.6665, 0.6674, 0.5716], ["Si", 0.8329, 0.0006, 0.5715], ["Si", 0.6668, 0.1673, 0.5711], ["Si", 0.8334, 0.5006, 0.5713], ["Si", 1.0, 0.8339, 0.571], ["Si", 0.0003, 0.3344, 0.5714], ["C", 0.1667, 0.5, 0.5567], ["C", 0.3333, 0.8333, 0.5567], ["C", 0.1667, 1.0, 0.5567], ["C", 0.3333, 0.3333, 0.5567], ["C", 0.5, 0.6667, 0.5567], ["C", 0.5, 0.1667, 0.5567], ["C", 0.6667, 0.5, 0.5567], ["C", 0.8333, 0.8333, 0.5567], ["C", 0.6667, 1.0, 0.5567], ["C", 0.8333, 0.3333, 0.5567], ["C", 0.0, 0.6667, 0.5567], ["C", 0.0, 0.1667, 0.5567], ["Si", 0.1667, 0.5, 0.5132], ["Si", 0.3333, 0.8333, 0.5132], ["Si", 0.1667, 1.0, 0.5132], ["Si", 0.3333, 0.3333, 0.5132], ["Si", 0.5, 0.6667, 0.5132], ["Si", 0.5, 0.1667, 0.5132], ["Si", 0.6667, 0.5, 0.5132], ["Si", 0.8333, 0.8333, 0.5132], ["Si", 0.6667, 1.0, 0.5132], ["Si", 0.8333, 0.3333, 0.5132], ["Si", 0.0, 0.6667, 0.5132], ["Si", 0.0, 0.1667, 0.5132], ["C", 0.1667, 0.6667, 0.4988], ["C", 0.3333, 0.0, 0.4988], ["C", 0.1667, 0.1667, 0.4988], ["C", 0.3333, 0.5, 0.4988], ["C", 0.5, 0.8333, 0.4988], ["C", 0.5, 0.3333, 0.4988], ["C", 0.6667, 0.6667, 0.4988], ["C", 0.8333, 0.0, 0.4988], ["C", 0.6667, 0.1667, 0.4988], ["C", 0.8333, 0.5, 0.4988], ["C", 0.0, 0.8333, 0.4988], ["C", 0.0, 0.3333, 0.4988], ["Si", 0.1667, 0.6667, 0.4554], ["Si", 0.3333, 0.0, 0.4554], ["Si", 0.1667, 0.1667, 0.4554], ["Si", 0.3333, 0.5, 0.4554], ["Si", 0.5, 0.8333, 0.4554], ["Si", 0.5, 0.3333, 0.4554], ["Si", 0.6667, 0.6667, 0.4554], ["Si", 0.8333, 0.0, 0.4554], ["Si", 0.6667, 0.1667, 0.4554], ["Si", 0.8333, 0.5, 0.4554], ["Si", 0.0, 0.8333, 0.4554], ["Si", 0.0, 0.3333, 0.4554], ["C", 1.0, 0.5, 0.4411], ["C", 0.1667, 0.8333, 0.4411], ["C", 0.0, 0.0, 0.4411], ["C", 0.1667, 0.3333, 0.4411], ["C", 0.3333, 0.6667, 0.4411], ["C", 0.3333, 0.1667, 0.4411], ["C", 0.5, 0.5, 0.4411], ["C", 0.6667, 0.8333, 0.4411], ["C", 0.5, 1.0, 0.4411], ["C", 0.6667, 0.3333, 0.4411], ["C", 0.8333, 0.6667, 0.4411], ["C", 0.8333, 0.1667, 0.4411], ["Si", 1.0, 0.5, 0.3977], ["Si", 0.1667, 0.8333, 0.3977], ["Si", 0.0, 0.0, 0.3977], ["Si", 0.1667, 0.3333, 0.3977], ["Si", 0.3333, 0.6667, 0.3977], ["Si", 0.3333, 0.1667, 0.3977], ["Si", 0.5, 0.5, 0.3977], ["Si", 0.6667, 0.8333, 0.3977], ["Si", 0.5, 1.0, 0.3977], ["Si", 0.6667, 0.3333, 0.3977], ["Si", 0.8333, 0.6667, 0.3977], ["Si", 0.8333, 0.1667, 0.3977], ["C", 0.1667, 0.6667, 0.3832], ["C", 0.3333, 0.0, 0.3832], ["C", 0.1667, 0.1667, 0.3832], ["C", 0.3333, 0.5, 0.3832], ["C", 0.5, 0.8333, 0.3832], ["C", 0.5, 0.3333, 0.3832], ["C", 0.6667, 0.6667, 0.3832], ["C", 0.8333, 0.0, 0.3832], ["C", 0.6667, 0.1667, 0.3832], ["C", 0.8333, 0.5, 0.3832], ["C", 0.0, 0.8333, 0.3832], ["C", 0.0, 0.3333, 0.3832], ["H", 0.1667, 0.6667, 0.3587], ["H", 0.3333, 0.0, 0.3587], ["H", 0.1667, 0.1667, 0.3587], ["H", 0.3333, 0.5, 0.3587], ["H", 0.5, 0.8333, 0.3587], ["H", 0.5, 0.3333, 0.3587], ["H", 0.6667, 0.6667, 0.3587], ["H", 0.8333, 0.0, 0.3587], ["H", 0.6667, 0.1667, 0.3587], ["H", 0.8333, 0.5, 0.3587], ["H", 0.0, 0.8333, 0.3587], ["H", 0.0, 0.3333, 0.3587], ["Si", 0.9986, 0.4983, 0.9989], ["Si", 0.1635, 0.8331, 0.0009], ["Si", 0.9988, 0.0021, 0.9989], ["Si", 0.1624, 0.3339, 0.9993], ["Si", 0.3338, 0.6709, 0.9994], ["Si", 0.3341, 0.1675, 0.0003], ["Si", 0.4981, 0.4987, 0.0012], ["Si", 0.6653, 0.8324, 0.9974], ["Si", 0.4998, 0.0002, 0.9994], ["Si", 0.6656, 0.3358, 0.0005], ["Si", 0.8311, 0.6677, 0.0005], ["Si", 0.8312, 0.1675, 0.999], ["C", 0.1652, 0.6662, 0.0141], ["C", 0.3325, 0.9991, 0.014], ["C", 0.1658, 0.1685, 0.0141], ["C", 0.3308, 0.5012, 0.0132], ["C", 0.5007, 0.8343, 0.0138], ["C", 0.499, 0.334, 0.0152], ["C", 0.6649, 0.6673, 0.0144], ["C", 0.8307, 0.0002, 0.0132], ["C", 0.6656, 0.1674, 0.0141], ["C", 0.8343, 0.5025, 0.0139], ["C", 0.9977, 0.8347, 0.0144], ["C", 0.997, 0.3326, 0.0141], ["Si", 0.1664, 0.6664, 0.0576], ["Si", 0.3334, 0.9997, 0.0576], ["Si", 0.1662, 0.1671, 0.0574], ["Si", 0.3327, 0.5002, 0.0574], ["Si", 0.5005, 0.8336, 0.0573], ["Si", 0.4998, 0.3334, 0.0581], ["Si", 0.6666, 0.6673, 0.0577], ["Si", 0.8325, 1.0, 0.057], ["Si", 0.6666, 0.1665, 0.0575], ["Si", 0.8339, 0.5006, 0.0575], ["Si", 0.9995, 0.8337, 0.0577], ["Si", 0.9992, 0.3328, 0.0575], ["C", 0.1667, 0.5, 0.0721], ["C", 0.3333, 0.8333, 0.0721], ["C", 0.1667, 1.0, 0.0721], ["C", 0.3333, 0.3333, 0.0721], ["C", 0.5, 0.6667, 0.0721], ["C", 0.5, 0.1667, 0.0721], ["C", 0.6667, 0.5, 0.0721], ["C", 0.8333, 0.8333, 0.0721], ["C", 0.6667, 1.0, 0.0721], ["C", 0.8333, 0.3333, 0.0721], ["C", 0.0, 0.6667, 0.0721], ["C", 0.0, 0.1667, 0.0721], ["Si", 0.1667, 0.5, 0.1155], ["Si", 0.3333, 0.8333, 0.1155], ["Si", 0.1667, 1.0, 0.1155], ["Si", 0.3333, 0.3333, 0.1155], ["Si", 0.5, 0.6667, 0.1155], ["Si", 0.5, 0.1667, 0.1155], ["Si", 0.6667, 0.5, 0.1155], ["Si", 0.8333, 0.8333, 0.1155], ["Si", 0.6667, 1.0, 0.1155], ["Si", 0.8333, 0.3333, 0.1155], ["Si", 0.0, 0.6667, 0.1155], ["Si", 0.0, 0.1667, 0.1155], ["C", 0.1667, 0.6667, 0.13], ["C", 0.3333, 0.0, 0.13], ["C", 0.1667, 0.1667, 0.13], ["C", 0.3333, 0.5, 0.13], ["C", 0.5, 0.8333, 0.13], ["C", 0.5, 0.3333, 0.13], ["C", 0.6667, 0.6667, 0.13], ["C", 0.8333, 0.0, 0.13], ["C", 0.6667, 0.1667, 0.13], ["C", 0.8333, 0.5, 0.13], ["C", 0.0, 0.8333, 0.13], ["C", 0.0, 0.3333, 0.13], ["Si", 0.1667, 0.6667, 0.1733], ["Si", 0.3333, 0.0, 0.1733], ["Si", 0.1667, 0.1667, 0.1733], ["Si", 0.3333, 0.5, 0.1733], ["Si", 0.5, 0.8333, 0.1733], ["Si", 0.5, 0.3333, 0.1733], ["Si", 0.6667, 0.6667, 0.1733], ["Si", 0.8333, 0.0, 0.1733], ["Si", 0.6667, 0.1667, 0.1733], ["Si", 0.8333, 0.5, 0.1733], ["Si", 0.0, 0.8333, 0.1733], ["Si", 0.0, 0.3333, 0.1733], ["C", 1.0, 0.5, 0.1876], ["C", 0.1667, 0.8333, 0.1876], ["C", 0.0, 0.0, 0.1876], ["C", 0.1667, 0.3333, 0.1876], ["C", 0.3333, 0.6667, 0.1876], ["C", 0.3333, 0.1667, 0.1876], ["C", 0.5, 0.5, 0.1876], ["C", 0.6667, 0.8333, 0.1876], ["C", 0.5, 1.0, 0.1876], ["C", 0.6667, 0.3333, 0.1876], ["C", 0.8333, 0.6667, 0.1876], ["C", 0.8333, 0.1667, 0.1876], ["Si", 1.0, 0.5, 0.2311], ["Si", 0.1667, 0.8333, 0.2311], ["Si", 0.0, 0.0, 0.2311], ["Si", 0.1667, 0.3333, 0.2311], ["Si", 0.3333, 0.6667, 0.2311], ["Si", 0.3333, 0.1667, 0.2311], ["Si", 0.5, 0.5, 0.2311], ["Si", 0.6667, 0.8333, 0.2311], ["Si", 0.5, 1.0, 0.2311], ["Si", 0.6667, 0.3333, 0.2311], ["Si", 0.8333, 0.6667, 0.2311], ["Si", 0.8333, 0.1667, 0.2311], ["C", 0.1667, 0.6667, 0.2456], ["C", 0.3333, 0.0, 0.2456], ["C", 0.1667, 0.1667, 0.2456], ["C", 0.3333, 0.5, 0.2456], ["C", 0.5, 0.8333, 0.2456], ["C", 0.5, 0.3333, 0.2456], ["C", 0.6667, 0.6667, 0.2456], ["C", 0.8333, 0.0, 0.2456], ["C", 0.6667, 0.1667, 0.2456], ["C", 0.8333, 0.5, 0.2456], ["C", 0.0, 0.8333, 0.2456], ["C", 0.0, 0.3333, 0.2456], ["H", 0.1667, 0.6667, 0.2701], ["H", 0.3333, 0.0, 0.2701], ["H", 0.1667, 0.1667, 0.2701], ["H", 0.3333, 0.5, 0.2701], ["H", 0.5, 0.8333, 0.2701], ["H", 0.5, 0.3333, 0.2701], ["H", 0.6667, 0.6667, 0.2701], ["H", 0.8333, 0.0, 0.2701], ["H", 0.6667, 0.1667, 0.2701], ["H", 0.8333, 0.5, 0.2701], ["H", 0.0, 0.8333, 0.2701], ["H", 0.0, 0.3333, 0.2701], ["O", 0.1515, 0.3292, 0.9612], ["O", 0.5005, 0.9871, 0.8514], ["Sc", 0.9943, 0.8411, 0.8705], ["Nb", 0.9647, 0.8374, 0.6973], ["N", 0.3399, 0.1736, 0.8506], ["N", 0.327, 0.0297, 0.7783], ["Sc", 0.8277, 0.5112, 0.6959], ["Sc", 0.33, 0.2031, 0.7571], ["Sc", 0.5014, 0.8388, 0.9307], ["Sc", 0.6604, 0.1503, 0.6934], ["Nb", 0.0486, 0.4852, 0.8023], ["O", 0.3263, 0.3238, 0.9007], ["Sc", 0.5843, 0.5616, 0.7557], ["O", 0.002, 0.689, 0.7196], ["O", 0.0233, 0.0101, 0.8438], ["N", 0.6622, 0.822, 0.9575], ["O", 0.6654, 0.3373, 0.9636], ["N", 0.6646, 0.5183, 0.9021], ["O", 0.1491, 0.8214, 0.9629], ["O", 0.1467, 0.0022, 0.9032], ["O", 0.0126, 0.687, 0.8996], ["Sc", 0.8335, 0.0024, 0.9313], ["O", 0.1779, 0.8592, 0.8494], ["O", 0.8419, 0.1703, 0.8458], ["Nb", 0.4858, 0.3171, 0.6948], ["Nb", 0.7774, 0.803, 0.8042], ["Sc", 0.8354, 0.5039, 0.8778], ["O", 0.5147, 0.666, 0.9061], ["O", 0.6654, 0.0209, 0.9094], ["N", 0.8348, 0.8417, 0.7262], ["O", 0.8285, 0.3347, 0.7182], ["N", 0.3451, 0.1877, 0.6674], ["O", 0.3371, 0.1699, 0.9633], ["Sc", 0.9846, 0.0281, 0.7534], ["Sc", 0.6476, 0.1872, 0.9368], ["Sc", 0.2047, 0.7226, 0.6964], ["O", 0.4953, 0.4921, 0.6673], ["O", 0.3307, 0.6755, 0.6666], ["N", 0.4787, 0.3764, 0.7822], ["Sc", 0.6543, 0.85, 0.7122], ["Sc", 0.177, 0.6785, 0.8681], ["Nb", 0.0078, 0.3604, 0.928], ["N", 0.88, 0.4523, 0.7818], ["O", 0.6614, 0.841, 0.6679], ["O", 0.6325, 0.1841, 0.7793], ["O", 0.8237, 0.6718, 0.9618], ["O", 0.0061, 0.1916, 0.7247], ["N", 0.8463, 0.6879, 0.669], ["Sc", 0.3473, 0.9978, 0.8788], ["Sc", 0.688, 0.149, 0.8695], ["O", 0.343, 0.6639, 0.8505], ["O", 0.2573, 0.5102, 0.79], ["Sc", 0.9681, 0.1462, 0.819], ["O", 0.6637, 0.0359, 0.7298], ["O", 0.5164, 0.182, 0.8993], ["O", 0.6661, 0.3493, 0.849], ["O", 0.0071, 1.0, 0.6666], ["Sc", 0.1701, 0.6751, 0.9362], ["Sc", 0.0106, 0.3498, 0.6971], ["O", 0.145, 0.6722, 0.7821], ["Sc", 0.8194, 0.232, 0.7589], ["O", 0.5823, 0.7, 0.7908], ["O", 0.9956, 0.8592, 0.7889], ["N", 0.1684, 0.3479, 0.6693], ["Sc", 0.9639, 0.675, 0.7668], ["Sc", 0.6667, 0.379, 0.7992], ["Sc", 0.5046, 0.8291, 0.8267], ["O", 0.8291, 0.171, 0.9602], ["O", 0.6896, 0.8342, 0.842], ["O", 0.4865, 0.1745, 0.7234], ["Sc", 0.1491, 0.1717, 0.8741], ["Sc", 0.3454, 0.5236, 0.6933], ["O", 0.8361, 0.1875, 0.6672], ["O", 0.0071, 0.5241, 0.8435], ["O", 0.5086, 0.0017, 0.9615], ["O", 0.8281, 0.6772, 0.8487], ["Sc", 0.1909, 0.1804, 0.9392], ["O", 0.3439, 0.3404, 0.7191], ["N", 0.0016, 0.0037, 0.9596], ["O", 0.1755, 0.3329, 0.8466], ["O", 0.172, 0.1717, 0.7892], ["O", 0.3192, 0.8222, 0.9045], ["O", 0.7603, 0.6142, 0.7827], ["O", 0.3448, 0.8424, 0.7294], ["O", 0.6539, 0.4851, 0.7191], ["Sc", 0.0019, 0.8394, 0.9365], ["O", 0.0175, 0.1832, 0.9101], ["O", 0.4855, 0.6591, 0.7289], ["N", 0.1499, 0.5102, 0.9036], ["O", 0.4808, 0.4892, 0.8514], ["O", 0.4584, 0.8589, 0.7835], ["Nb", 0.4645, 0.0087, 0.7582], ["O", 0.1587, 0.8402, 0.6672], ["Sc", 0.3236, 0.6689, 0.7578], ["Sc", 0.1832, 0.0008, 0.8132], ["Nb", 0.4865, 0.3212, 0.8737], ["O", 0.1325, 0.0187, 0.7244], ["O", 0.1882, 0.5402, 0.7192], ["Sc", 0.3215, 0.5033, 0.8801], ["O", 0.8274, 0.3268, 0.9045], ["O", 0.3373, 0.6893, 0.9615], ["O", 0.508, 0.5008, 0.9631], ["O", 0.9918, 0.2915, 0.7874], ["O", 0.6607, 0.337, 0.6675], ["O", 0.5093, 0.0105, 0.6664], ["O", 0.8314, 0.8219, 0.9064], ["Nb", 0.6473, 0.6293, 0.9354], ["Sc", 0.1576, 0.1734, 0.693], ["N", 0.8285, 0.9838, 0.7878], ["Sc", 0.6586, 0.6733, 0.8704], ["Sc", 0.3278, 0.3903, 0.8109], ["N", 0.0087, 0.4884, 0.9593], ["O", 0.9999, 0.5121, 0.6682]]}, "structure_after_r2scan": {"lattice_angstrom": [[9.228, 5.328, 0.0], [-9.228, 5.328, 0.0], [0.0, 0.0, 43.584]], "sites_fractional": [["Si", 0.0007, 0.5025, 0.6296], ["Si", 0.1655, 0.8358, 0.6294], ["Si", 0.9998, 0.9997, 0.6281], ["Si", 0.1671, 0.3364, 0.63], ["Si", 0.3342, 0.6697, 0.6286], ["Si", 0.3327, 0.1673, 0.6281], ["Si", 0.5003, 0.4997, 0.6291], ["Si", 0.6649, 0.8346, 0.6306], ["Si", 0.4995, 0.0003, 0.6291], ["Si", 0.6651, 0.3328, 0.6278], ["Si", 0.8338, 0.6697, 0.6295], ["Si", 0.8346, 0.1701, 0.6292], ["C", 0.1663, 0.6687, 0.615], ["C", 0.3327, 0.0002, 0.6147], ["C", 0.1656, 0.1681, 0.6146], ["C", 0.3346, 0.5021, 0.6149], ["C", 0.5002, 0.8346, 0.6146], ["C", 0.5005, 0.3344, 0.614], ["C", 0.6661, 0.6681, 0.6155], ["C", 0.8328, 0.0013, 0.6156], ["C", 0.667, 0.1677, 0.6144], ["C", 0.833, 0.501, 0.6153], ["C", 0.9998, 0.8344, 0.614], ["C", 0.0006, 0.3362, 0.6148], ["Si", 0.1665, 0.6669, 0.5713], ["Si", 0.333, 0.9997, 0.5713], ["Si", 0.1663, 0.1669, 0.5712], ["Si", 0.3336, 0.5003, 0.5713], ["Si", 0.5001, 0.8334, 0.5713], ["Si", 0.5001, 0.3335, 0.5708], ["Si", 0.6664, 0.667, 0.5716], ["Si", 0.833, 0.0001, 0.5716], ["Si", 0.6667, 0.1668, 0.5711], ["Si", 0.8333, 0.5001, 0.5713], ["Si", 1.0, 0.8334, 0.571], ["Si", 0.0002, 0.3339, 0.5714], ["C", 0.1667, 0.5, 0.5567], ["C", 0.3333, 0.8333, 0.5567], ["C", 0.1667, 1.0, 0.5567], ["C", 0.3333, 0.3333, 0.5567], ["C", 0.5, 0.6667, 0.5567], ["C", 0.5, 0.1667, 0.5567], ["C", 0.6667, 0.5, 0.5567], ["C", 0.8333, 0.8333, 0.5567], ["C", 0.6667, 1.0, 0.5567], ["C", 0.8333, 0.3333, 0.5567], ["C", 0.0, 0.6667, 0.5567], ["C", 0.0, 0.1667, 0.5567], ["Si", 0.1667, 0.5, 0.5132], ["Si", 0.3333, 0.8333, 0.5132], ["Si", 0.1667, 1.0, 0.5132], ["Si", 0.3333, 0.3333, 0.5132], ["Si", 0.5, 0.6667, 0.5132], ["Si", 0.5, 0.1667, 0.5132], ["Si", 0.6667, 0.5, 0.5132], ["Si", 0.8333, 0.8333, 0.5132], ["Si", 0.6667, 1.0, 0.5132], ["Si", 0.8333, 0.3333, 0.5132], ["Si", 0.0, 0.6667, 0.5132], ["Si", 0.0, 0.1667, 0.5132], ["C", 0.1667, 0.6667, 0.4988], ["C", 0.3333, 0.0, 0.4988], ["C", 0.1667, 0.1667, 0.4988], ["C", 0.3333, 0.5, 0.4988], ["C", 0.5, 0.8333, 0.4988], ["C", 0.5, 0.3333, 0.4988], ["C", 0.6667, 0.6667, 0.4988], ["C", 0.8333, 0.0, 0.4988], ["C", 0.6667, 0.1667, 0.4988], ["C", 0.8333, 0.5, 0.4988], ["C", 0.0, 0.8333, 0.4988], ["C", 0.0, 0.3333, 0.4988], ["Si", 0.1667, 0.6667, 0.4554], ["Si", 0.3333, 0.0, 0.4554], ["Si", 0.1667, 0.1667, 0.4554], ["Si", 0.3333, 0.5, 0.4554], ["Si", 0.5, 0.8333, 0.4554], ["Si", 0.5, 0.3333, 0.4554], ["Si", 0.6667, 0.6667, 0.4554], ["Si", 0.8333, 0.0, 0.4554], ["Si", 0.6667, 0.1667, 0.4554], ["Si", 0.8333, 0.5, 0.4554], ["Si", 0.0, 0.8333, 0.4554], ["Si", 0.0, 0.3333, 0.4554], ["C", 1.0, 0.5, 0.4411], ["C", 0.1667, 0.8333, 0.4411], ["C", 0.0, 0.0, 0.4411], ["C", 0.1667, 0.3333, 0.4411], ["C", 0.3333, 0.6667, 0.4411], ["C", 0.3333, 0.1667, 0.4411], ["C", 0.5, 0.5, 0.4411], ["C", 0.6667, 0.8333, 0.4411], ["C", 0.5, 1.0, 0.4411], ["C", 0.6667, 0.3333, 0.4411], ["C", 0.8333, 0.6667, 0.4411], ["C", 0.8333, 0.1667, 0.4411], ["Si", 1.0, 0.5, 0.3977], ["Si", 0.1667, 0.8333, 0.3977], ["Si", 0.0, 0.0, 0.3977], ["Si", 0.1667, 0.3333, 0.3977], ["Si", 0.3333, 0.6667, 0.3977], ["Si", 0.3333, 0.1667, 0.3977], ["Si", 0.5, 0.5, 0.3977], ["Si", 0.6667, 0.8333, 0.3977], ["Si", 0.5, 1.0, 0.3977], ["Si", 0.6667, 0.3333, 0.3977], ["Si", 0.8333, 0.6667, 0.3977], ["Si", 0.8333, 0.1667, 0.3977], ["C", 0.1667, 0.6667, 0.3832], ["C", 0.3333, 0.0, 0.3832], ["C", 0.1667, 0.1667, 0.3832], ["C", 0.3333, 0.5, 0.3832], ["C", 0.5, 0.8333, 0.3832], ["C", 0.5, 0.3333, 0.3832], ["C", 0.6667, 0.6667, 0.3832], ["C", 0.8333, 0.0, 0.3832], ["C", 0.6667, 0.1667, 0.3832], ["C", 0.8333, 0.5, 0.3832], ["C", 0.0, 0.8333, 0.3832], ["C", 0.0, 0.3333, 0.3832], ["H", 0.1667, 0.6667, 0.3587], ["H", 0.3333, 0.0, 0.3587], ["H", 0.1667, 0.1667, 0.3587], ["H", 0.3333, 0.5, 0.3587], ["H", 0.5, 0.8333, 0.3587], ["H", 0.5, 0.3333, 0.3587], ["H", 0.6667, 0.6667, 0.3587], ["H", 0.8333, 0.0, 0.3587], ["H", 0.6667, 0.1667, 0.3587], ["H", 0.8333, 0.5, 0.3587], ["H", 0.0, 0.8333, 0.3587], ["H", 0.0, 0.3333, 0.3587], ["Si", 0.9997, 0.4954, 0.9989], ["Si", 0.1645, 0.83, 0.0008], ["Si", 0.0001, 0.999, 0.9989], ["Si", 0.1636, 0.3311, 0.9994], ["Si", 0.3349, 0.6683, 0.9996], ["Si", 0.3353, 0.1649, 0.0003], ["Si", 0.4988, 0.4957, 0.0014], ["Si", 0.666, 0.8289, 0.9975], ["Si", 0.5005, 0.9974, 0.9993], ["Si", 0.6661, 0.3326, 0.0003], ["Si", 0.8317, 0.6642, 0.0007], ["Si", 0.8321, 0.1647, 0.999], ["C", 0.1662, 0.6638, 0.0141], ["C", 0.3332, 0.9966, 0.0139], ["C", 0.1671, 0.1662, 0.014], ["C", 0.3318, 0.4988, 0.0132], ["C", 0.5017, 0.8321, 0.0138], ["C", 0.4999, 0.3314, 0.0152], ["C", 0.6656, 0.6642, 0.0144], ["C", 0.8319, 0.9978, 0.013], ["C", 0.6664, 0.1649, 0.014], ["C", 0.8348, 0.4994, 0.0138], ["C", 0.9986, 0.8316, 0.0143], ["C", 0.9981, 0.3299, 0.0141], ["Si", 0.1664, 0.6659, 0.0575], ["Si", 0.3334, 0.9992, 0.0575], ["Si", 0.1664, 0.1666, 0.0574], ["Si", 0.3328, 0.4997, 0.0574], ["Si", 0.5007, 0.8333, 0.0573], ["Si", 0.5, 0.3329, 0.058], ["Si", 0.6666, 0.6667, 0.0577], ["Si", 0.8327, 0.9995, 0.057], ["Si", 0.6667, 0.166, 0.0575], ["Si", 0.834, 0.5, 0.0575], ["Si", 0.9996, 0.8331, 0.0577], ["Si", 0.9994, 0.3324, 0.0575], ["C", 0.1667, 0.5, 0.0721], ["C", 0.3333, 0.8333, 0.0721], ["C", 0.1667, 1.0, 0.0721], ["C", 0.3333, 0.3333, 0.0721], ["C", 0.5, 0.6667, 0.0721], ["C", 0.5, 0.1667, 0.0721], ["C", 0.6667, 0.5, 0.0721], ["C", 0.8333, 0.8333, 0.0721], ["C", 0.6667, 1.0, 0.0721], ["C", 0.8333, 0.3333, 0.0721], ["C", 0.0, 0.6667, 0.0721], ["C", 0.0, 0.1667, 0.0721], ["Si", 0.1667, 0.5, 0.1155], ["Si", 0.3333, 0.8333, 0.1155], ["Si", 0.1667, 1.0, 0.1155], ["Si", 0.3333, 0.3333, 0.1155], ["Si", 0.5, 0.6667, 0.1155], ["Si", 0.5, 0.1667, 0.1155], ["Si", 0.6667, 0.5, 0.1155], ["Si", 0.8333, 0.8333, 0.1155], ["Si", 0.6667, 1.0, 0.1155], ["Si", 0.8333, 0.3333, 0.1155], ["Si", 0.0, 0.6667, 0.1155], ["Si", 0.0, 0.1667, 0.1155], ["C", 0.1667, 0.6667, 0.13], ["C", 0.3333, 0.0, 0.13], ["C", 0.1667, 0.1667, 0.13], ["C", 0.3333, 0.5, 0.13], ["C", 0.5, 0.8333, 0.13], ["C", 0.5, 0.3333, 0.13], ["C", 0.6667, 0.6667, 0.13], ["C", 0.8333, 0.0, 0.13], ["C", 0.6667, 0.1667, 0.13], ["C", 0.8333, 0.5, 0.13], ["C", 0.0, 0.8333, 0.13], ["C", 0.0, 0.3333, 0.13], ["Si", 0.1667, 0.6667, 0.1733], ["Si", 0.3333, 0.0, 0.1733], ["Si", 0.1667, 0.1667, 0.1733], ["Si", 0.3333, 0.5, 0.1733], ["Si", 0.5, 0.8333, 0.1733], ["Si", 0.5, 0.3333, 0.1733], ["Si", 0.6667, 0.6667, 0.1733], ["Si", 0.8333, 0.0, 0.1733], ["Si", 0.6667, 0.1667, 0.1733], ["Si", 0.8333, 0.5, 0.1733], ["Si", 0.0, 0.8333, 0.1733], ["Si", 0.0, 0.3333, 0.1733], ["C", 1.0, 0.5, 0.1876], ["C", 0.1667, 0.8333, 0.1876], ["C", 0.0, 0.0, 0.1876], ["C", 0.1667, 0.3333, 0.1876], ["C", 0.3333, 0.6667, 0.1876], ["C", 0.3333, 0.1667, 0.1876], ["C", 0.5, 0.5, 0.1876], ["C", 0.6667, 0.8333, 0.1876], ["C", 0.5, 1.0, 0.1876], ["C", 0.6667, 0.3333, 0.1876], ["C", 0.8333, 0.6667, 0.1876], ["C", 0.8333, 0.1667, 0.1876], ["Si", 1.0, 0.5, 0.2311], ["Si", 0.1667, 0.8333, 0.2311], ["Si", 0.0, 0.0, 0.2311], ["Si", 0.1667, 0.3333, 0.2311], ["Si", 0.3333, 0.6667, 0.2311], ["Si", 0.3333, 0.1667, 0.2311], ["Si", 0.5, 0.5, 0.2311], ["Si", 0.6667, 0.8333, 0.2311], ["Si", 0.5, 1.0, 0.2311], ["Si", 0.6667, 0.3333, 0.2311], ["Si", 0.8333, 0.6667, 0.2311], ["Si", 0.8333, 0.1667, 0.2311], ["C", 0.1667, 0.6667, 0.2456], ["C", 0.3333, 0.0, 0.2456], ["C", 0.1667, 0.1667, 0.2456], ["C", 0.3333, 0.5, 0.2456], ["C", 0.5, 0.8333, 0.2456], ["C", 0.5, 0.3333, 0.2456], ["C", 0.6667, 0.6667, 0.2456], ["C", 0.8333, 0.0, 0.2456], ["C", 0.6667, 0.1667, 0.2456], ["C", 0.8333, 0.5, 0.2456], ["C", 0.0, 0.8333, 0.2456], ["C", 0.0, 0.3333, 0.2456], ["H", 0.1667, 0.6667, 0.2701], ["H", 0.3333, 0.0, 0.2701], ["H", 0.1667, 0.1667, 0.2701], ["H", 0.3333, 0.5, 0.2701], ["H", 0.5, 0.8333, 0.2701], ["H", 0.5, 0.3333, 0.2701], ["H", 0.6667, 0.6667, 0.2701], ["H", 0.8333, 0.0, 0.2701], ["H", 0.6667, 0.1667, 0.2701], ["H", 0.8333, 0.5, 0.2701], ["H", 0.0, 0.8333, 0.2701], ["H", 0.0, 0.3333, 0.2701], ["O", 0.1526, 0.3235, 0.9612], ["O", 0.5024, 0.9765, 0.8512], ["Sc", 0.9959, 0.8321, 0.8707], ["Nb", 0.9637, 0.8295, 0.6969], ["N", 0.3404, 0.1639, 0.85], ["N", 0.3278, 0.0196, 0.7779], ["Sc", 0.8262, 0.5032, 0.6958], ["Sc", 0.3273, 0.1916, 0.7567], ["Sc", 0.5034, 0.8312, 0.9311], ["Sc", 0.6593, 0.143, 0.6932], ["Nb", 0.0481, 0.474, 0.8022], ["O", 0.3269, 0.3133, 0.9003], ["Sc", 0.585, 0.5521, 0.7559], ["O", 0.0019, 0.6821, 0.7195], ["O", 0.0232, 0.0007, 0.8439], ["N", 0.6643, 0.8172, 0.9575], ["O", 0.6663, 0.3319, 0.9634], ["N", 0.6672, 0.5106, 0.9025], ["O", 0.1494, 0.8153, 0.9628], ["O", 0.1457, 0.9936, 0.903], ["O", 0.0133, 0.6785, 0.8993], ["Sc", 0.8349, 0.9963, 0.9314], ["O", 0.1792, 0.8494, 0.8493], ["O", 0.8417, 0.1687, 0.8442], ["Nb", 0.4838, 0.3085, 0.6947], ["Nb", 0.78, 0.7914, 0.8049], ["Sc", 0.8357, 0.4938, 0.8781], ["O", 0.516, 0.6572, 0.9063], ["O", 0.667, 0.0123, 0.9093], ["N", 0.8358, 0.8351, 0.726], ["O", 0.8284, 0.3289, 0.718], ["N", 0.3436, 0.1824, 0.6674], ["O", 0.3387, 0.1665, 0.9633], ["Sc", 0.9843, 0.0209, 0.7534], ["Sc", 0.6486, 0.1818, 0.9367], ["Sc", 0.2046, 0.7162, 0.6962], ["O", 0.4953, 0.4871, 0.6672], ["O", 0.3309, 0.6695, 0.6666], ["N", 0.4789, 0.3653, 0.7822], ["Sc", 0.6535, 0.8417, 0.7122], ["Sc", 0.1761, 0.6671, 0.868], ["Nb", 0.0093, 0.3547, 0.9284], ["N", 0.8805, 0.4414, 0.7816], ["O", 0.6608, 0.8366, 0.6679], ["O", 0.634, 0.1748, 0.7789], ["O", 0.8251, 0.667, 0.9619], ["O", 0.0033, 0.1844, 0.7248], ["N", 0.8456, 0.6818, 0.6689], ["Sc", 0.3499, 0.9857, 0.8784], ["Sc", 0.6893, 0.1391, 0.8696], ["O", 0.3428, 0.6528, 0.8504], ["O", 0.2593, 0.4999, 0.7897], ["Sc", 0.9694, 0.1384, 0.8193], ["O", 0.6646, 0.0286, 0.7296], ["O", 0.5169, 0.172, 0.8986], ["O", 0.6658, 0.3406, 0.849], ["O", 0.0077, 0.9947, 0.6665], ["Sc", 0.1725, 0.6698, 0.9364], ["Sc", 0.0101, 0.3441, 0.6968], ["O", 0.1453, 0.6603, 0.7817], ["Sc", 0.8222, 0.2259, 0.7584], ["O", 0.5844, 0.6899, 0.7913], ["O", 0.9972, 0.8479, 0.7891], ["N", 0.1679, 0.3421, 0.6693], ["Sc", 0.9657, 0.6659, 0.7668], ["Sc", 0.6661, 0.3675, 0.7992], ["Sc", 0.5052, 0.8171, 0.8266], ["O", 0.8299, 0.1659, 0.9601], ["O", 0.6888, 0.8251, 0.8424], ["O", 0.4871, 0.1667, 0.7228], ["Sc", 0.1478, 0.1617, 0.8744], ["Sc", 0.3466, 0.5177, 0.6931], ["O", 0.8356, 0.1836, 0.667], ["O", 0.0072, 0.515, 0.8433], ["O", 0.5107, 0.9971, 0.9614], ["O", 0.8283, 0.6711, 0.8483], ["Sc", 0.1933, 0.1757, 0.9392], ["O", 0.3432, 0.3314, 0.719], ["N", 0.0034, 0.9987, 0.9595], ["O", 0.1739, 0.3211, 0.8462], ["O", 0.1719, 0.1605, 0.7891], ["O", 0.3204, 0.8123, 0.9043], ["O", 0.7613, 0.6034, 0.7824], ["O", 0.3477, 0.8342, 0.729], ["O", 0.6536, 0.4775, 0.719], ["Sc", 0.0028, 0.8336, 0.9365], ["O", 0.0184, 0.1765, 0.91], ["O", 0.4861, 0.6496, 0.7291], ["N", 0.151, 0.5016, 0.9037], ["O", 0.4819, 0.4798, 0.8517], ["O", 0.4591, 0.8481, 0.7832], ["Nb", 0.4663, 0.9985, 0.7582], ["O", 0.1585, 0.8346, 0.6672], ["Sc", 0.3227, 0.6577, 0.7577], ["Sc", 0.1835, 0.9899, 0.8129], ["Nb", 0.4852, 0.3099, 0.8731], ["O", 0.1337, 0.0155, 0.7246], ["O", 0.188, 0.5335, 0.7191], ["Sc", 0.3232, 0.4948, 0.8803], ["O", 0.8274, 0.3182, 0.9044], ["O", 0.3385, 0.6844, 0.9617], ["O", 0.5067, 0.4945, 0.9631], ["O", 0.9935, 0.2812, 0.7868], ["O", 0.6601, 0.3317, 0.6673], ["O", 0.5076, 0.0061, 0.6662], ["O", 0.8321, 0.8135, 0.9064], ["Nb", 0.6483, 0.6196, 0.9358], ["Sc", 0.1557, 0.1665, 0.693], ["N", 0.8294, 0.971, 0.7885], ["Sc", 0.6601, 0.6672, 0.871], ["Sc", 0.3279, 0.3792, 0.8111], ["N", 0.0094, 0.4829, 0.9592], ["O", 0.9997, 0.507, 0.668]]}, "definitions": "The barrier for holes is the channel's valence edge less the insulator's, and that for electrons is the insulator's conduction edge less the channel's. By our own rule, the glass's valence edge passes over one filled level for every 20 anions, which in oxides usually puts it 0.2 to 0.7 eV under the highest, and with nitrogen can put it further. Its conduction edge passes over up to as many empty levels that are spread over fewer than ten atoms.", "run_times": ["r²SCAN and HSE06 on the channel's crystal (8 atoms): 8 s on 16 vCPUs (Intel Xeon).", "melt, quench and vibrations of the glass with PET-MAD, 6 runs (102 atoms): 1,617 to 5,100 s each on 4 vCPUs (AMD EPYC).", "r²SCAN relaxation of the glass in the DFT code, 6 runs (102 atoms): 180 to 276 s each on 16 vCPUs (AMD EPYC, Intel Xeon).", "levels of the glass in the DFT code, once with HSE06 and twice with dielectric-dependent PBE0, 6 runs (102 atoms): 249 to 385 s each on 16 vCPUs (AMD EPYC, Intel Xeon).", "melt and quench of the insulator on the channel with PET-MAD, 10 runs (281 atoms): 1,028 to 2,969 s each on 16 vCPUs (AMD EPYC).", "r²SCAN relaxation of the stack in the DFT code, 10 runs (377 atoms): 143 to 460 s each on 16 vCPUs (AMD EPYC, Intel Xeon)."]}